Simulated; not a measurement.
{"formula": "YInO3", "space_group": "P6_3cm", "property": "point defect", "of": {"defect": "Ho on Y's site", "site": ["Y", "2a", 0, 0, 0]}, "method": {"name": "HSE06 supercell at one k-point, with the atoms relaxed from where r²SCAN left them after a search in PBEsol, and corrected for its size, with r²SCAN's changes of energy in a larger supercell of 210 atoms, with the 4f electrons of Ho held in the core, as many as Ho³⁺ has", "program": "VASP 6.6.1, with our DFT code for the band gap and the permittivities, and pydefect 0.10.1 for the correction", "known_error": "This sort of defect wasn't checked systematically, but donors' levels deeper than 0.1 eV were 0.3 eV from measured ones on average, and anion vacancies' 0.5 eV; any level at which the 4f shell of Ho gains or loses an electron is missing, and so is any charge that needs one; those tests had no larger supercell and no relaxation in the hybrid."}, "notes": ["An electron that might trap itself beside it wasn't sought. An element's sites are numbered in the order in which the structure lists them.", "The remaining notes are on the crystal's structure and ground state.", "The gap in r²SCAN is typically 20 to 30% too narrow, by our tests."], "caution": "Some of these results are doubtful; see the notes after them.", "values": {"stable_charges": null, "transition_levels": null}, "structure": {"cell": {"a": 6.288, "c": 12.27}, "sites": [["Y", "2a", 0, 0, 0], ["Y", "4b", "1/3", "2/3", 0.0356], ["In", "6c", 0.3334, 0, 0.2702], ["O", "2a", 0, 0, 0.3022], ["O", "4b", "1/3", "2/3", 0.2422], ["O", "6c", 0.3059, 0, 0.0991], ["O", "6c", 0.3622, 0, 0.4397]], "relaxed_in": "r²SCAN", "starting_structure": "a measured one from the Crystallography Open Database"}, "ground_state": {"method": "r²SCAN", "program": "our DFT code", "energy_above_hull_meV_per_atom": 4, "magnetic_order": "none"}, "notes_on_the_results": {"notes": ["Charges from +2 to −2 were calculated, in a supercell of 90 atoms whose images lie 10.9 Å apart. There, at one mean-value k-point, away from Γ, VASP relaxed 45 defect structures with PBEsol, and then, with r²SCAN, the best at each charge that the defect held. A relaxation stops, often at its first step in the second functional, once it is predicted to gain under 4 meV more in the first or 8 meV in the second, and that gain is counted. One that runs out of steps may have up to 50 meV left. The size correction (after Kumagai and Oba) uses a static permittivity of 12.5 to 12.7 by axis. Each of two sites of Y had its own search through the charges. The numbers here are for the site Y1, on which the defect costs least in r²SCAN, to within 0.1 eV, in mid-gap.", "VASP then relaxed the perfect cell and three of the defect's structures in HSE06, on the same lattice. The perfect cell's atoms moved by up to 0.01 Å, which gained 0.01 eV, and the defect's structures were given the same moves beforehand. The valence-band top is the perfect cell's highest level, moved by r²SCAN's step from its k-point to the true top. The gap of 3.59 eV is HSE06's by our DFT code on r²SCAN's structure, plus the 0.02 eV by which relaxing widened it at the cell's k-point.", "With r²SCAN, VASP also relaxed the states that are stable or nearly so in a larger supercell, of 210 atoms whose images lie 13.8 Å apart, and corrected them likewise. That changed their energies by −0.13 eV at +2, +0.01 eV at +1 and 0.00 eV at 0. HSE06 wasn't run in that cell, and its energies at those charges are given the same changes.", "Its levels in HSE06 aren't settled, since the study in r²SCAN, with self-interaction taken out, traps a hole on it, and the hybrid binds it less than that study does, and by under 0.6 eV if at all, starting from a structure from that study.", "Counting from the valence-band top, the study from r²SCAN's energies, in HSE06's gap of 3.57 eV on r²SCAN's structure, has (+2/+1) unsettled at 0.06 eV; (+1/0) at 0.41 eV. That study's energy at a charge of +1 isn't plain r²SCAN's, whose self-interaction tends to spread a carrier. The trapped hole's energy is taken from its orbital, as calculated in the same structure without that carrier. Not all of that study's levels are settled.", "These further numbers aren't settled. By HSE06's own states, at +2, +1 and 0, the metastable (+1/0) lies 0.09 eV above the valence-band top, and (+2/0) lies 0.35 eV above the valence-band top.", "The remaining notes are on the crystal's structure and ground state.", "Learned potentials relaxed some other structures of this formula and put them higher, and DFT didn't calculate them, so one may still be lower."]}, "run_times": {"this_property": ["Our DFT code, r²SCAN single point (30 atoms, 32 k-points): 22 s on 4 vCPUs (Intel Xeon 6975P-C).", "Our DFT code, HSE06 single point with band energies (30 atoms, 32 k-points, bands at 3 k-points): 97 s on 16 vCPUs (AMD EPYC).", "Our DFT code, r²SCAN single point with band energies (30 atoms, 75 k-points, bands at 4 k-points): 42 s on 4 vCPUs (Intel Xeon Platinum 8488C).", "Our DFT code, r²SCAN DFPT Γ-point phonons, permittivity and Born charges with their ground state (30 atoms, 75 k-points, further k-points of its own for the field's response): 14 min on 4 vCPUs (Intel Xeon Platinum 8375C).", "pydefect, finite-size charge corrections, 55 runs: 2 to 7 s each on 4 vCPUs, summing to 2.6 min.", "Its runs, timed or not, include those on the perfect crystal, and the semilocal search for the defect's structures."]}}